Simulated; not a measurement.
{"formula": "CaLaAuTe3", "space_group": "Cmcm", "property": "lattice thermal conductivity", "of": {"temperature_K": 600}, "method": {"name": "the phonons' Boltzmann equation with three-phonon, four-phonon and isotope scattering, and wave-like tunnelling between branches, on forces from r²SCAN+rVV10", "program": "The DFT code, phono3py 4.13 and FourPhonon 1.3, with our own scripts for the force constants", "known_error": "In our tests near 300 K, some in PBEsol, crystals that were too anharmonic for this method or had imaginary modes came out at 0.3 to 4 times the measured value."}, "notes": ["The crystal is taken as perfectly ordered, and any mixing of its elements on one kind of site, as in a solid solution, would usually lower the conductivity, and greatly if their masses differ widely.", "An element's sites are numbered in the order in which the structure lists them.", "Wavevectors q are in the reciprocal axes of the conventional cell. After ≡ comes the shortest equivalent one.", "The values leave out spin–orbit coupling.", "The remaining notes are on the crystal's structure and ground state.", "Without spin–orbit coupling, a narrow gap in r²SCAN+rVV10 of a compound of Sb, Te, Hg or Tl can be too wide as well as too narrow.", "With spin–orbit coupling a gap in r²SCAN+rVV10 is usually too narrow, so it needn't be nearer the real one than the gap without."], "caution": "Some of these results are doubtful; see the notes after them.", "values": {"conductivity_W_per_m_K": null}, "structure": {"cell": {"a": 4.347, "b": 14.545, "c": 11.681}, "sites": [["Ca", "4c", 0, 0.234, 0.25], ["La", "4a", 0, 0, 0], ["Au", "4c", 0, 0.5282, 0.25], ["Te", "4c", 0, 0.9031, 0.25], ["Te", "8f", 0, 0.348, 0.571]], "relaxed_in": "r²SCAN+rVV10", "starting_structure": "a calculated one from the Alexandria database"}, "ground_state": {"method": "r²SCAN+rVV10", "program": "dft", "energy_above_hull_meV_per_atom": 86, "magnetic_order": "none"}, "notes_on_the_results": {"notes": ["The conductivity isn't settled, since in displacements as large as thermal motion's at 600 K the cubic forces are 33.5% of the harmonic ones, and we trust force constants of the lattice at rest only up to 30%. The fitted force constants give no imaginary phonon.", "Its phonons' widths are on average 27.7% of their frequencies, counting none as over 100%, where we trust this perturbation theory only up to 8%. Without four-phonon scattering, whose calculated rates are unsure once they are so high, the mean width would be 18.2%. The solution itself came to 0.31 W/(m K), as a mean over directions. That and the figures below may be far off, and count as no values. In our tests, crystals that were too anharmonic mostly came out at 0.4 to 0.9 times their measured conductivities, but CuI at 4 times. The force constants were fitted to the forces in 118 randomly displaced supercells, with Born charges found by perturbation theory with r²SCAN.", "By direction, the solution came to 0.41 W/(m K) along a, 0.23 along b and 0.30 along c.", "The heat capacity is 1.34 MJ/(m³ K). In displacements as large as classical thermal motion's, the cubic forces are 33% of the harmonic ones. The strongest bonds set that figure, which says little of a loosely held atom. Over all the modes, most of which carry little heat, the phonons' widths are on average 27.7% of their frequencies, and would be 18.2% without four-phonon scattering. Four-phonon collisions make 29% of the scattering of those that carry the heat.", "Half of the heat is carried by phonons below 48 cm⁻¹, and nine tenths below 119, in a spectrum that reaches 184. Half is carried by free paths of over 0.88 nm, in modes that hold 4.6% of the heat capacity. Half is carried by phonons that are faster than 1.2 km/s, and half by those that live longer than 0.74 ps. These medians follow whichever modes still carry the heat, so more scattering can raise them.", "By frequency, in steps of 20 cm⁻¹ from zero, the shares of the heat are 24, 17, 25, 11, 9, 5, 5 and 3%, with 2% above 160. By branch, counted from the lowest at each wavevector, the first 6 carry 17, 7, 6, 3, 3 and 2%, and the other 30 together 61%.", "These are the 8 modes with the largest shares of the heat on this mesh of 750 wavevectors, each with its number of equivalent wavevectors, its frequency, speed and lifetime, and their joint share: branch 1 at q = (0, 1/5, 1/5), ×4, 11 cm⁻¹, 1.4 km/s, 15 ps, 2.5%; branch 1 at q = (0, 0, 1/5), ×2, 6 cm⁻¹, 1.2 km/s, 24 ps, 2.0%; branch 1 at q = (1/15, 1/5, 0), ×4, 10 cm⁻¹, 1.6 km/s, 10 ps, 1.9%; branch 1 at q = (1/15, 0, 0), ×2, 8 cm⁻¹, 1.7 km/s, 13 ps, 1.8%; branch 2 at q = (1/15, 0, 0), ×2, 9 cm⁻¹, 1.6 km/s, 10 ps, 1.3%; branch 1 at q = (1/15, 1/5, 1/5), ×8, 13 cm⁻¹, 1.3 km/s, 5.0 ps, 1.3%; branch 1 at q = (1/15, 0, 1/5), ×4, 10 cm⁻¹, 1.5 km/s, 6.2 ps, 1.2%; branch 2 at q = (0, 0, 1/5), ×2, 10 cm⁻¹, 1.5 km/s, 7.1 ps, 0.9%. The modes nearest Γ also stand for the longer waves that the mesh misses, so their shares, and those of the lowest frequencies, depend on the mesh. The four-phonon rates are sampled at random, so the lifetime and share of a mode that is scattered mostly that way can be far off.", "It would be 31% higher without four-phonon scattering, the same with one isotope of each element, and 1% lower by relaxation times, which treat every collision as resisting the flow. Tunnelling between modes gives 62% of it, or 0.20 W/(m K), which is left out of the shares of the heat above. Our own correction for the longest sound waves, which phono3py's mesh samples poorly, gives 2% of the conductivity. In grains of 100 nm, whose walls scatter every phonon, it is 0.31 W/(m K), or 100% as much. That includes 0.20 W/(m K) of tunnelling, which was calculated again with the walls' scattering added to the modes' widths. Of the heat in those grains, tunnelling aside, half is carried below 51 cm⁻¹ and nine tenths below 121, and the lowest three branches carry 28%. With tunnelling, the conductivity within such a grain is 0.41 W/(m K) along a, 0.22 along b and 0.30 along c. Tunnelling isn't calculated again for the mean values without four-phonon scattering and with one isotope of each element, but is held at 0.20 W/(m K).", "By the fitted force constants, the lowest optical mode at Γ is 23 cm⁻¹, moving the atoms mostly along a, with 64% of its kinetic energy on Au, 24% on Te (23% on Te2) and 11% on La; and the lowest mode of the waves that double the cell, at the zone-boundary point q = (1, 0, 0) ≡ (0, 1, 0), is 3 cm⁻¹, moving the atoms mostly along a, with 61% of its kinetic energy on Au and 26% on Te (22% on Te2). Under 40 cm⁻¹ the fit can be off by tens of cm⁻¹, and can hide a weak instability. A mode can be low because its atoms are heavy, so these shares needn't show which atom is held most loosely.", "At 600 K its phonons are strongly damped. Heat then also shifts their frequencies, which is left out, and can change the value by a third or more.", "In its harmonic spectrum, by frozen waves, a mode at Γ or on the zone's boundary is too soft, beside the calculation's noise, to be sure of its frequency or that it's real."]}, "run_times": {"this_property": ["Drawing of randomly displaced supercells: 1 s on 4 vCPUs (AMD EPYC).", "r²SCAN+rVV10 single point, 122 runs: from 13 s (36 atoms, 2×2×2 k-mesh) to 57 s (60 atoms, 12 k-points) on 16 vCPUs (AMD EPYC), summing to 53 min.", "r²SCAN DFPT permittivity and Born charges with their ground state (12 atoms, 80 k-points, 484-point k-mesh for the density and further k-points of its own for the field's response): 2.7 min on 16 vCPUs (AMD EPYC).", "phono3py and FourPhonon, phonon Boltzmann transport with three-phonon scattering and randomly sampled four-phonon processes, after a fit of force constants to given forces (12 atoms, 750 three-phonon q-points): 4.7 min on 16 vCPUs (AMD EPYC).", "Together these used 16 vCPU-hours."]}}